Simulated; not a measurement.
{"formula": "EuPSe3", "space_group": "P2_1/c", "property": "dielectric response", "method": {"name": "r²SCAN+rVV10 finite displacements for the vibrations and the Born charges, by forces and Berry phases, and HSE06 perturbation theory for the electronic permittivity, at 0 K, in its magnetic order", "program": "dft", "known_error": "In our tests of this method on magnetic insulators in which HSE06 gave a value, most of them with a U, the electronic permittivity was typically 5% from the measured one (12 crystals, whose mean errors reached 10%), and the static one typically 7% (15, many measured at room temperature, whose mean errors reached 21%)."}, "notes": ["Perturbation theory here doesn't take r²SCAN with spin, so the electronic permittivity is HSE06's, on the same structure. In our tests HSE06's electronic permittivity was 5% below the measured one in MnO, but 20 and 51% above it in two compounds of Eu.", "The indices and the reflectance, at normal incidence, hold well below the gap and above the vibrations, and the polarisability is by Clausius and Mossotti's relation. A single permittivity is a mean over directions, and the single index and the reflectance follow from the mean electronic permittivity. The principal indices are listed lowest first, and the birefringence is their spread.", "Tensors have x along a and y in the plane of a and b, and a Born tensor is that of the atom at its site's listed position, with a row for each direction of the field. An element's sites are numbered in the structure's order.", "The listed frequencies are harmonic, at Γ and transverse, with each degenerate set given once. Stability away from Γ wasn't calculated.", "The remaining notes are on the crystal's structure and ground state.", "r²SCAN can make the volume of a compound of divalent Eu 5% too small.", "r²SCAN puts europium's filled 4f states too high, so the real gap may be much wider than r²SCAN's.", "r²SCAN+rVV10 can choose the wrong magnetic order, or give one to a crystal that really has none."], "caution": "Some of these results are doubtful; see the notes after them.", "structure": {"cell": {"a": 6.888, "b": 7.744, "c": 11.709, "beta": 124.41}, "sites": [["Eu", "4e", 0.2101, 0.1127, 0.2509], ["P", "4e", 0.1273, 0.6057, 0.0642], ["Se", "4e", 0.1036, 0.1928, 0.9438], ["Se", "4e", 0.2824, 0.6973, 0.9546], ["Se", "4e", 0.378, 0.0075, 0.7679]], "relaxed_in": "r²SCAN+rVV10", "starting_structure": "a measured one from the Crystallography Open Database"}, "values": {"static_permittivity": 9.3, "electronic_permittivity": 6.26, "ionic_permittivity": 3.04, "refractive_index": 2.5, "principal_refractive_indices": [2.485, 2.493, 2.528], "birefringence": 0.043, "reflectance_below_the_gap": 0.184, "electronic_polarisability_Å3_per_formula_unit": 19.6, "static_permittivity_tensor": [[10.0, 0, -0.1], [0, 8.51, 0], [-0.1, 0, 9.37]], "electronic_permittivity_tensor": [[6.23, 0, -0.05], [0, 6.18, 0], [-0.05, 0, 6.38]], "born_charges_e": [{"site": "Eu", "mean": 2.34, "tensor": [[2.48, 0.05, 0], [0.19, 2.25, -0.18], [0.06, -0.46, 2.31]]}, {"site": "P", "mean": 1.81, "tensor": [[1.98, -0.39, -0.32], [-0.47, 1.62, -0.56], [-0.09, -0.41, 1.84]]}, {"site": "Se1", "mean": -1.34, "tensor": [[-1.34, 0.49, 0.24], [0.46, -1.65, -0.08], [0.13, -0.06, -1.02]]}, {"site": "Se2", "mean": -1.39, "tensor": [[-1.73, 0.07, 0.16], [-0.05, -1.05, 0.02], [0.03, -0.33, -1.4]]}, {"site": "Se3", "mean": -1.43, "tensor": [[-1.39, 0.04, -0.08], [0.06, -1.17, -0.13], [-0.13, -0.35, -1.73]]}], "infrared_active_frequencies_cm-1": [56, 57, 60, 75, 84, 86, 86, 90, 94, 99, 101, 112, 115, 119, 120, 132, 139, 142, 147, 174, 176, 292, 294, 438, 442, 454, 460], "permittivity_that_each_adds": [0.46, 0.0, 0.01, 0.02, 0.0, 0.28, 0.2, 0.56, 0.0, 0.28, 0.31, 0.06, 0.05, 0.01, 0.07, 0.03, 0.18, 0.0, 0.04, 0.03, 0.06, 0.05, 0.05, 0.13, 0.01, 0.06, 0.07], "other_optical_frequencies_cm-1": [51, 53, 59, 65, 65, 78, 80, 84, 96, 99, 104, 106, 121, 123, 126, 128, 136, 137, 151, 153, 159, 160, 212, 215, 445, 448, 460, 466, 468, 473], "highest_polar_longitudinal_frequency_cm-1": 468}, "ground_state": {"method": "r²SCAN+rVV10", "program": "dft", "energy_above_hull_meV_per_atom": 0, "magnetic_order": "ferromagnetic", "kind_of_order_is_decided_in_this_method": false}, "notes_on_the_results": {"notes": ["Of the 3.04 that the ions add to the mean permittivity, 0.56 comes from the vibration at 90 cm⁻¹ (kinetic energy 48% Eu and 43% Se), 0.46 from that at 56 cm⁻¹ (51% Se and 42% Eu) and 0.31 from that at 101 cm⁻¹ (66% Se and 31% Eu). The polar vibrations' mean frequency, weighted by what each adds and taken over inverse squares, is 90 cm⁻¹.", "The lowest optical vibration's kinetic energy is 60% Eu and 39% Se, and the highest one's 91% P.", "Where the gap without exact exchange is narrow or closed, as it is here, HSE06's electronic permittivity can be far off.", "The structure's symmetry forbids piezoelectricity.", "For comparison, the crystal was relaxed again and calculated wholly in PBEsol, with a U of 8.8 eV on Eu, without dispersion forces. Its volume there is 1.1% smaller. Its gap on the k-mesh is then 2.06 eV. That gives a mean electronic permittivity of 7.53 and a static one of 11.3, with the lowest vibration at 49 cm⁻¹. That relaxation, and any run in PBEsol with phonons or Berry phases, count in this record's times, but not in its values.", "The remaining notes are on the crystal's structure and ground state.", "The magnetic order is undecided, since the lowest states are too close to rank with confidence."]}, "run_times": {"this_property": ["r²SCAN+rVV10 finite-difference Γ-point phonons with their ground state (20 atoms, 72 k-points, spin-polarised): 42 min on 16 vCPUs (Intel Xeon).", "r²SCAN+rVV10 single point with Berry-phase polarisation, 31 runs (20 atoms, 120 k-points, spin-polarised): 63 s to 8.8 min each on 16 vCPUs, summing to 93 min.", "HSE06 single point (20 atoms, 24 k-points, spin-polarised): 2.1 min on 16 vCPUs (Intel Xeon).", "HSE06 DFPT permittivity and Born charges with their ground state (20 atoms, 24 k-points, further k-points of its own for the field's response, spin-polarised): 37 min on 32 vCPUs (Intel Xeon).", "PBEsol+U single point (20 atoms, 24 k-points, spin-polarised): 35 s on 4 vCPUs (Intel Xeon).", "PBEsol+U single point (20 atoms, 72 k-points, spin-polarised): 29 s on 16 vCPUs (Intel Xeon).", "PBEsol+U relaxation (20 atoms, 24 k-points, spin-polarised, 6 steps): 36 s on 16 vCPUs (Intel Xeon).", "PBEsol+U single point with band energies, 3 runs (20 atoms, 72 k-points, spin-polarised): from 52 s (bands at 17 k-points) to 2.3 min (bands at 72 k-points) on 16 vCPUs (Intel Xeon), summing to 4.4 min.", "PBEsol+U DFPT Γ-point phonons, permittivity and Born charges with their ground state (20 atoms, 36 k-points, further k-points of its own for the field's response, spin-polarised): 5.8 min on 16 vCPUs (Intel Xeon).", "Together these used 59 vCPU-hours."]}}